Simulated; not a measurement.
{"step": "CH3OH* → CH3O* + H*", "covered_by": "PhEt*, 2 in the cell, or 1.3 a nm²", "abbreviations": {"PhEt": "ethylbenzene, C8H10"}, "face": "Ru(0001)", "about": "Part of a network of reactions for the thermal atomic layer deposition of Ru on itself. The slab was cut from the crystal at rev-vdW-DF2's lattice (a = 2.711, c = 4.276 Å), and is 6.4 Å thick, with its lowest 50% of atoms held. In rev-vdW-DF2's tests of this slab with Cl, CO and an adatom, a finer k-mesh than the energies' moved an energy of adsorption by up to 0.01 eV (0.5%), a wider cell (where the site was the same) by 0.01 eV (0.6%), and more held layers by 0.07 eV (3.3%), where the percentages are of those energies' mean size.", "method": "Plane-wave PAW DFT in our DFT code. rev-vdW-DF2 made the structures and vibrations, from starts that learned potentials proposed, and r²SCAN+rVV10, optB88-vdW and RPBE are single points on those structures. optB88-vdW is close kin to rev-vdW-DF2, so their agreement shows little. RPBE has no dispersion, so it binds large fragments too weakly, to the slab and to each other. A star marks what is adsorbed. Energies are electronic, with no zero-point energy unless they say so. PET-MAD ran with D3 dispersion. The slab is Ru100, with its lowest 50 atoms held, in a cell of 1.59 nm² by 25 Å, with a dipole correction. Its k-mesh is 2×2 shifted for structures and 3×3 shifted for energies, which are extrapolated from a Gaussian smearing of 0.2 eV. Each energy had a search for lower electronic states. rev-vdW-DF2's also tested for a magnet, and the other methods have spin only where it found one. In a bond or a structure the slab's atoms are marked (s) and the layer's (l), and z is from the slab's highest atom under the layer alone. Atoms count as bonded within 1.22 times the sum of their covalent radii plus 0.1 Å, and hollows of different stacking aren't told apart. Wavenumbers are with the slab held still, so by the reduced mass the stretch of a bond to one of its atoms is too low, by up to about half where that atom is much the lighter. The layer is held still too, so the stretch of a heavy atom's bond to one of its light atoms can be several times too low. The layer's copies are spectators, and whatever the equation names is added to them. Every structure has that same count, which stay whole on the slab but are arranged anew, and its energy is taken against the layer alone, as its own search arranged it, which needn't be the lowest way. What is added can squeeze the spectators into the rest of a small cell, which can cost more than on a wide face at this coverage. Only a metal atom that is added, bare or in a complex, may bond to spectators, and not if one of its ligands is their like. Any other bond to one counts as another species, and so as another step. Whether such a layer would form, or last at a process's temperature, isn't tested here. Each reactant and product is at its lowest found, in a cell of its own with the whole layer.", "the_layer_alone_in_rev-vdW-DF2": {"copies_by_their_bonds": {"C to 1 Ru (×5)": 2}}, "search": "The learned potential PET-MAD began 18 scans and 40 guesses with the bonds half made, tried tops in 64 further arrangements of the spectators, and refined the lowest. DFT tried 3 of its lowest paths, and a lower one may exist. Moves between sites, of the spectators too, are taken to be faster than the step.", "known_errors": ["Against 15 barriers of small molecules on Ru, Rh, Ir and NiAl, derived from measurements (three are those of functionals that match molecular beams, one of them RPBE), the mean absolute error was 0.41 eV (46% of the mean size) in rev-vdW-DF2, 0.50 (55%) in r²SCAN+rVV10, 0.35 (39%) in optB88-vdW and 0.16 (18%) in RPBE. On average rev-vdW-DF2 put the 7 from the gas 0.56 eV (77%) too low, the 5 splittings on the surface 0.29 eV (31%) too low and the 3 recombinations 0.28 eV (22%) too high. In rev-vdW-DF2, 29 differences between them of over 0.2 eV (0.87 on average) were 58% off, and 86% had the right sign. So rev-vdW-DF2 missed our pass mark (0.2 eV and 25%, with differences under 50% off and 85% right in sign). RPBE met it. Trends between faces are barely tested. No measured case had a halogen, a precursor or a large ligand, or was on Mo or a silicide.", "That check is of clean faces. Among spectators only two values were checked, water's binding among O on Ru and CO's barrier to burning among O on Rh (with 0.44 of a layer, against the measured 0.5), and the mean absolute error was 0.18 eV (20% of the mean size) in rev-vdW-DF2, 0.33 (37%) in r²SCAN+rVV10, 0.18 (21%) in optB88-vdW and 0.27 (30%) in RPBE. These are too few for a pass.", "A lower arrangement may exist. A fragment that is no step's reactant has seldom had such a start.", "Of 161 random states and tops on covered faces, a search twice as long from another seed found one lower by over 0.1 eV for 29 (18%), by 1.12 eV at most, and only a higher one for 25. It found one for 1 of the 2 that had none.", "In 14 random cases with no spin in the narrower cells, VASP's r²SCAN+rVV10 gave the saddles' heights over their two ends within 0.008 eV of this program's on average (1.0% of their mean size), and 0.04 eV at worst."], "outcome": "The top is a saddle that was converged on DFT's forces, with a negative curvature along its mode. DFT relaxations from its two sides gave the structures before and after it. Those could stop at 0.05 eV/Å, so either may be a shelf and no true minimum.", "top_above_the_reactants_eV": {"covered": {"rev-vdW-DF2": 0.54, "r²SCAN+rVV10": 0.6, "optB88-vdW": 0.57, "RPBE": 0.73, "range": "0.19 eV, 31% of their mean size (0.06 eV without RPBE)"}, "clean": {"rev-vdW-DF2": 0.74, "r²SCAN+rVV10": 0.8, "optB88-vdW": 0.78, "RPBE": 0.84}}, "top_above_the_free_molecule_eV": {"covered": {"rev-vdW-DF2": -0.08, "r²SCAN+rVV10": -0.17, "optB88-vdW": -0.08, "RPBE": 0.76, "range": "0.93 eV, 341% of their mean size (0.09 eV without RPBE)", "signs": "differ, but only by RPBE's"}, "clean": {"rev-vdW-DF2": -0.02, "r²SCAN+rVV10": -0.11, "optB88-vdW": 0.0, "RPBE": 0.72}}, "top_above_the_products_eV": {"covered": {"rev-vdW-DF2": 1.18, "r²SCAN+rVV10": 1.29, "optB88-vdW": 1.18, "RPBE": 1.13, "range": "0.16 eV, 13% of their mean size (0.11 eV without RPBE)"}, "clean": {"rev-vdW-DF2": 1.43, "r²SCAN+rVV10": 1.57, "optB88-vdW": 1.43, "RPBE": 1.3}}, "reaction_energy_eV": {"covered": {"rev-vdW-DF2": -0.65, "r²SCAN+rVV10": -0.69, "optB88-vdW": -0.61, "RPBE": -0.4, "range": "0.29 eV, 49% of their mean size (0.08 eV without RPBE)", "signs": "agree"}, "clean": {"rev-vdW-DF2": -0.69, "r²SCAN+rVV10": -0.77, "optB88-vdW": -0.65, "RPBE": -0.46}}, "rise_of_the_top_from_the_clean_face_eV": {"rev-vdW-DF2": -0.06, "r²SCAN+rVV10": -0.06, "optB88-vdW": -0.08, "RPBE": 0.04, "range": "0.12 eV, of values near zero (0.02 eV without RPBE)", "signs": "differ, but only by RPBE's"}, "rates": {"about": "By transition-state theory, at kT/h over the highest in free energy of the top and the two sides, with no tunnelling, diffusion or count of equivalent paths. Where two fragments meet, a constant is per site, and is to be multiplied by both coverages. The adsorbate's atoms vibrate harmonically on a rigid slab, with imaginary modes and those under 50 cm⁻¹ raised to that, which understates the entropy of what is loosely bound. They leave out the layer's own vibrations and the entropy of its arrangements.", "°C": [200, 300, 400], "forward": {"rev-vdW-DF2_zero_point_change_to_the_top_eV": -0.23, "rev-vdW-DF2_prefactor_over_the_top_at_300_°C_per_s": "2.3e+12", "log10_rate_constant_per_s": {"rev-vdW-DF2": [9.1, 9.7, 10.2], "r²SCAN+rVV10": [8.4, 9.2, 9.7], "optB88-vdW": [8.7, 9.4, 9.9], "RPBE": [7.0, 8.0, 8.7], "range": [2.1, 1.7, 1.5], "range_without_RPBE": [0.7, 0.5, 0.5]}}, "backward": {"rev-vdW-DF2_zero_point_change_to_the_top_eV": -0.1, "rev-vdW-DF2_prefactor_over_the_top_at_300_°C_per_s": "1.5e+13", "log10_rate_constant_per_s": {"rev-vdW-DF2": [1.6, 3.7, 5.2], "r²SCAN+rVV10": [0.5, 2.8, 4.4], "optB88-vdW": [1.6, 3.7, 5.2], "RPBE": [2.1, 4.1, 5.5], "range": [1.6, 1.3, 1.1], "range_without_RPBE": [1.1, 0.9, 0.8]}}, "from_the_gas": {"about": "Of an ideal gas that is trapped at every collision, and then either leaves or takes this step, on 15 sites a nm². It assumes a free way to where the path begins, which may be a ready hole in the layer, so the real chance may be orders of magnitude lower.", "collisions_per_site_and_s_at_10_Pa": [14000.0, 13000.0, 12000.0], "log10_chance_per_collision_if_the_way_in_is_free": {"rev-vdW-DF2": [-1.1, -1.4, -1.6], "r²SCAN+rVV10": [-0.3, -0.7, -0.9], "optB88-vdW": [-1.1, -1.4, -1.6], "RPBE": [-10.0, -8.8, -7.9], "range": [9.7, 8.1, 7.0], "range_without_RPBE": [0.8, 0.7, 0.7]}}}, "in_rev-vdW-DF2": {"apart": {"CH3OH*": "O to 1 Ru", "CH3O*": "O to 3 Ru", "H*": "H to 3 Ru"}, "along_the_path": {"before": {"eV_against_the_top_on_the_structures_mesh": -0.52, "parting_O5–H6_Å": 0.99, "bonded": "O to 1 Ru"}, "top": {"eV_against_the_top_on_the_structures_mesh": 0.0, "parting_O5–H6_Å": 1.41, "bonded": "O to 1 Ru; H to 1 Ru"}, "after": {"eV_against_the_top_on_the_structures_mesh": -1.0, "parting_O5–H6_Å": 2.91, "bonded": "O to 2 Ru; H to 3 Ru"}}, "at_the_top": {"bonds_to_the_slab_Å": {"O5–Ru(s)": [2.16], "H6–Ru(s)": [1.94]}, "own_bonds_Å": {"C1–H2": 1.1, "C1–H3": 1.1, "C1–H4": 1.11, "C1–O5": 1.42}, "bader_charge_e": -0.4, "bader_charges_e": {"C1": 0.5, "H2": -0.01, "H3": 0.01, "H4": -0.01, "O5": -0.99, "H6": 0.11}, "work_function_eV": {"the_layer_alone": 3.92, "with_it": 3.88}, "wavenumbers_cm-1": "1151i 92 103 150 184 239 321 621 827 998 1107 1118 1386 1401 1415 2756 2904 2945", "to_the_nearest_spectators_Å": ["O5–H(l) 2.15", "H2–H(l) 2.27"], "structure_Å": "C1 0.00 0.00 2.89; H2 0.93 -0.51 3.19; H3 -0.57 0.27 3.79; H4 0.29 0.94 2.36; O5 -0.78 -0.85 2.07; H6 -1.70 -0.14 1.28; Ru(s) -0.36 -1.10 -0.03; Ru(s) -1.78 1.26 -0.06; H(l) -1.97 -2.60 2.48; H(l) 2.86 -1.34 2.30"}}, "notes": ["Some of the clean face's values are from a cell of another width."], "doubts": ["The barrier to getting through the layer from the gas has no estimate here, and may be what limits this step."], "run_times": ["a search for a fragment's layers with the learned potential PET-MAD (208 atoms): 3,954 s on 16 vCPUs (AMD EPYC).", "anneals by molecular dynamics, and relaxations with a learned potential, and not DFT (136 atoms): 114 s on one shared H100.", "relaxations with a learned potential, and not DFT (136 atoms): 2 s on one shared H100.", "rev-vdW-DF2 relaxation of a slab in our DFT code, 4 runs (136 atoms): 252 to 344 s each on 16 vCPUs (AMD EPYC).", "rev-vdW-DF2 single point on a slab in our DFT code, with a search for lower electronic states, 3 runs (136 to 142 atoms): 80 to 3,543 s each on 16 vCPUs (AMD EPYC, Intel Xeon).", "a search for a fragment's poses with the learned potential PET-MAD (106 atoms): 218 s on 16 vCPUs (AMD EPYC).", "a search for a step's saddles with the learned potential PET-MAD, 2 runs (106 to 142 atoms): 910 to 1,052 s each on 16 vCPUs (AMD EPYC, Intel Xeon).", "a search for a fragment's poses among spectators with the learned potential PET-MAD (142 atoms): 692 s on 16 vCPUs (Intel Xeon).", "rev-vdW-DF2 search for a saddle and its ends in our DFT code, with the learned potential PET-MAD choosing the steps (142 atoms): 2,408 s on 16 vCPUs (AMD EPYC).", "r²SCAN+rVV10 single point on a slab in our DFT code, with a search for lower electronic states, 2 runs (136 to 142 atoms): 437 to 892 s each on 16 vCPUs (AMD EPYC, Intel Xeon).", "optB88-vdW single point on a slab in our DFT code, with a search for lower electronic states, 2 runs (136 to 142 atoms): 120 to 186 s each on 16 vCPUs (AMD EPYC).", "RPBE single point on a slab in our DFT code, with a search for lower electronic states, 2 runs (136 to 142 atoms): 85 to 109 s each on 16 vCPUs (AMD EPYC).", "rev-vdW-DF2 force constants of an adsorbate by finite differences in our DFT code (142 atoms): 2,781 s on 16 vCPUs (Intel Xeon)."]}